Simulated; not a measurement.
{"formula": "Cs2SnTe3", "space_group": "P-1", "property": "relaxed structure and formation energy", "method": {"name": "r²SCAN+rVV10", "program": "dft"}, "notes": ["A learned potential took the relaxation's first steps, and DFT finished it. No distortion of lower symmetry was looked for, except any that an order of spins or orbitals brings, so the crystal may be unstable against one.", "The values with spin–orbit coupling rest on a further run, with no atom moved. All the others leave it out.", "The hull is built from a list of measured and predicted phases of these elements, in the same method. Most of those were relaxed by a learned potential and then loosely by DFT, which in a few left the potential's cell as it was.", "A label such as Cs1 counts that element's sites, in the structure's order.", "The formation energy is relative to bcc Cs, grey Sn and trigonal Te.", "The gap in r²SCAN+rVV10 is typically 20 to 30% too narrow, by our tests.", "With spin–orbit coupling a gap in r²SCAN+rVV10 is usually too narrow, so it needn't be nearer the real one than the gap without."], "caution": "Some of these results are doubtful; see the notes after them.", "values": {"formation_energy_eV_per_atom": -0.878, "energy_above_hull_meV_per_atom": 5, "cohesive_energy_eV_per_atom": 2.97, "band_gap_eV": 1.37, "gap_is_direct": false, "least_direct_gap_eV": 1.41, "density_g_per_cm3": 4.55, "volume_Å3_per_atom": 46.64, "magnetic_order": "none", "formation_energy_with_spin_orbit_eV_per_atom": -0.876, "band_gap_with_spin_orbit_eV": 1.21, "least_direct_gap_with_spin_orbit_eV": 1.33, "dimensions_of_bonding": 3, "is_polar": false, "nearest_neighbours_Å": {"Sn–Te": 2.69, "Cs–Te": 3.78}, "neighbours": {"Cs1": "7 Te at 3.78 to 4.15 Å", "Cs2": "7 Te at 3.81 to 4.26 Å [1 more Te at 4.97 Å]", "Sn": "4 Te at 2.69 to 2.85 Å [SnTe₄ tetrahedron, angles 94 to 118°]", "Te1": "1 Sn at 2.69 Å and 5 Cs at 3.78 to 4.04 Å", "Te2": "2 Sn at 2.82 and 2.85 Å (86° apart) and 4 Cs at 3.94 to 4.26 Å", "Te3": "1 Sn at 2.70 Å and 5 Cs at 3.81 to 3.97 Å"}, "shortest_distances_of_other_pairs_Å": {"Sn–Sn": 3.87}, "lowest_mixture_of_other_formulas": [{"formula": "Cs3SnTe3", "space_group": "C2/c", "share_of_atoms": 0.467, "formation_energy_eV_per_atom": -1.072, "structure_is_from": "the Materials Project"}, {"formula": "Cs2SnTe4", "space_group": "Pnma", "share_of_atoms": 0.467, "formation_energy_eV_per_atom": -0.778, "structure_is_from": "the Materials Project"}, {"formula": "SnTe", "space_group": "Fm-3m", "share_of_atoms": 0.067, "formation_energy_eV_per_atom": -0.283, "structure_is_from": "the Materials Project"}], "energy_above_that_mixture_meV_per_atom": 5}, "structure": {"cell": {"a": 7.851, "b": 8.435, "c": 9.988, "alpha": 72.41, "beta": 71.1, "gamma": 65.78}, "sites": [["Cs", "2i", 0.0892, 0.1891, 0.1261], ["Cs", "2i", 0.358, 0.5357, 0.322], ["Sn", "2i", 0.3664, 0.0563, 0.6892], ["Te", "2i", 0.1482, 0.3911, 0.7224], ["Te", "2i", 0.268, 0.9517, 0.4863], ["Te", "2i", 0.3929, 0.7979, 0.9275]], "relaxed_in": "r²SCAN+rVV10", "before_relaxation": {"source": "a calculated one from the Open Quantum Materials Database", "space_group": "P-1", "cell": {"a": 7.97, "b": 8.773, "c": 10.113, "alpha": 73.73, "beta": 70.49, "gamma": 66.12}, "sites": [["Cs", "2i", 0.094, 0.1977, 0.1226], ["Cs", "2i", 0.348, 0.5398, 0.3161], ["Sn", "2i", 0.366, 0.0588, 0.6877], ["Te", "2i", 0.1645, 0.3869, 0.7209], ["Te", "2i", 0.2624, 0.9613, 0.4858], ["Te", "2i", 0.38, 0.8121, 0.9227]]}}, "notes_on_the_results": {"notes": ["Through its 4 Te, Sn shares an edge with 1 Sn. That count leaves out Cs.", "Another structure of this formula, one built by analogy with a form of Cs₂SnSe₃, in space group C2/m, lies 1 meV per atom above the crystal, which counts as a tie, and has nearly the same volume.", "No moments survive from a start with parallel spins.", "The band gap is indirect, from Γ to the zone-boundary point k = (0, 0.5, 0). The least direct gap lies at the zone-boundary point k = (0, 0.5, 0). Here k is in the reciprocal axes of the conventional cell."], "on_the_method": {"known_error": "On compounds with a large volume per atom in our tests, it missed measured formation enthalpies by 0.06 eV per atom and volumes by 1.7% on average. Its competing phases and elements may have used any of our builds. Put on one zero, their energies agreed within 0.13 meV per atom in nine of ten, but about one magnetic run in fifty ended in another state."}}, "run_times": {"relaxation_and_ground_state": ["The learned potential PET-MAD, first guess at the structure, which DFT may not use (12 atoms): 9 s on 4 vCPUs (AMD EPYC).", "r²SCAN+rVV10 single point (12 atoms, 18 k-points, spin-polarised): 19 s on 16 vCPUs (Intel Xeon).", "r²SCAN+rVV10 single point (12 atoms, 12 k-points): 19 s on 4 vCPUs (Intel Xeon).", "r²SCAN+rVV10 relaxation, 2 runs (12 atoms): 19 s (18 k-points, 10 steps) and 30 s (80 k-points, 2 steps) on 16 vCPUs (Intel Xeon).", "r²SCAN+rVV10 single point with band energies, 2 runs (12 atoms, 3×3×3 k-mesh): 15 s (bands at 45 k-points) and 30 s (bands at 88 k-points) on 16 vCPUs (Intel Xeon).", "r²SCAN+rVV10+SOC single point with band energies, 2 runs (12 atoms, 12 k-points): 16 s (with a search for the band edges over many further k-points) and 26 s (bands at 13 k-points) on 16 vCPUs (Intel Xeon).", "Together these used 43 vCPU-minutes."]}}